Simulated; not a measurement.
{"formula": "Y4AsS3", "space_group": "I4/mmm", "property": "orbital make-up of the electronic states", "method": {"name": "r²SCAN, with Löwdin's projections of the states", "program": "our DFT code", "known_error": "In our tests on 61 crystals, our DFT code and VASP agreed within 0.05 eV on a centre and 1 point on a share nine times in ten, but another choice of orbitals often changes a share by 10 to 60% of itself, and typically moves a centre by 0.1 eV, or by 0.3 for an early metal's d and 0.7 for a metal's p."}, "notes": ["Our DFT code projects the states on free atoms' orbitals, made orthogonal by Löwdin's method, and our own script averages over energy, so counts and shares are approximate.", "A shell's centre is the mean energy of the middle 80% of its filled states, over all its element's atoms, and its marks are the means around their 10% and 90% points. Its count includes its share of the bonds, so a formally empty shell has one too.", "Energies are from the Fermi level, and states are counted down to −17 eV. A shell may have gaps between its marks, so its centre is a mean and needn't be a level. Weight in a distant band can pull a mark far out, and the centre too.", "Densities of states are of both spins, and are converged to about 5%, except beside narrow peaks and in dips. Those at the Fermi level are averaged over about 0.1 eV, so beside a steep edge they take in its tail.", "The rest of the states lies in shells that aren't named, such as most elements' outer s, or in no orbital, as between the atoms. Most metals' empty p shells aren't projected on, so their neighbours' counts and shares take in part of that weight.", "The d shell of Y is wide enough to take in part of the neighbours' states, so its weight in the filled states and at the Fermi level can be too high."], "structure": {"cell": {"a": 5.608, "c": 11.207}, "sites": [["Y", "4c", 0, 0.5, 0], ["Y", "4e", 0, 0, 0.2508], ["As", "2a", 0, 0, 0], ["S", "2b", 0, 0, 0.5], ["S", "4d", 0, 0.5, 0.25]], "relaxed_in": "r²SCAN", "starting_structure": "a calculated one, made by putting other elements into a structure from the Materials Project or the Crystallography Open Database and relaxing it with the learned potential PET-OMat"}, "values": {"filled_shells": {"Y 4d": {"electrons_per_atom": 2.1, "centre_eV": null, "lower_mark_eV": null, "upper_mark_eV": -0.4}, "As 4s": {"electrons_per_atom": 1.5, "centre_eV": -11.76, "lower_mark_eV": -12.0, "upper_mark_eV": -11.1}, "As 4p": {"electrons_per_atom": 3.9, "centre_eV": -3.58, "lower_mark_eV": -5.0, "upper_mark_eV": -2.8}, "S 3p": {"electrons_per_atom": 4.7, "centre_eV": -5.47, "lower_mark_eV": -6.4, "upper_mark_eV": -4.5}}, "states_at_the_fermi_level_per_eV_per_atom": 0.41, "mean_states_per_eV_per_atom_in_ranges_from_the_fermi_level": {"−1.5 to 0 eV": 0.23, "−0.3 to 0 eV": 0.35, "0 to 0.3 eV": 0.43, "0 to 1.5 eV": 0.56}, "shares_at_the_fermi_level_percent": {"Y 4d": 83, "S 3p": 6, "As 4p": 3, "the rest": 7}, "states_at_the_fermi_level_per_eV_per_atom_of_its_element": {"Y 4d": 0.68, "As 4s": 0.006, "As 4p": 0.1, "S 3p": 0.069}}, "ground_state": {"method": "r²SCAN", "program": "our DFT code", "energy_above_hull_meV_per_atom": 0, "magnetic_order": "none"}, "notes_on_the_results": {"notes": ["Part of Y 4d lies far down, among the s bands, which pull its lower mark down to −11.0 eV, and can pull its centre too, which comes out at −4.08 eV, so neither is given as a value.", "Within 1.5 eV of the Fermi level the density of states, per eV and atom and averaged over about 0.1 eV, is highest (0.77) at the upper end of that range. Within 1.5 eV of the Fermi level it is lowest (0.10) at the lower end of that range."]}, "run_times": {"this_property": ["Our DFT code, r²SCAN single point with density of states (8 atoms, 7×7×7 k-mesh, 13×13×13 k-mesh for the density of states): 14 s on 16 vCPUs (AMD EPYC)."]}}